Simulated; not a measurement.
{"formula": "GdBi2O4Cl", "space_group": "P4/mmm", "property": "electric field gradients and quadrupole couplings", "method": {"name": "r²SCAN", "program": "dft", "known_error": "In our tests on 74 crystals, none a known magnet or with a U, 83 quadrupole couplings lay typically 10% from the measured ones, but small ones can be far off, and in four salts with nearly degenerate d orbitals Fe's Mössbauer splittings were mostly 1.6 to 3 times too large."}, "notes": ["The gradients are for atoms at rest. Vzz is the tensor's principal value of largest size. A coupling is the size of eQVzz/h, for the isotope's tabulated quadrupole moment Q (Stone, IAEA, INDC(NDS)-0833, 2021, and for Bi arXiv:2503.19488). The gradients are calculated with harder PAW data than usual, which can change the gradients at elements other than Bi by about a tenth.", "Spin–orbit coupling is left out, which can move the gradients at and beside Gd and Bi. In our tests it moved some heavy elements' by next to nothing, and Bi's in Bi₂Se₃ by over half.", "The gradient at Gd is less sure than the known error says: in our tests on three metals, Gd's was 0.4 to 1.6 times the measured one.", "The gradients are those of the magnetic state, whose order, uneven filling of the orbitals or slight distortion can give a site a gradient or an asymmetry that the structure's symmetry forbids. Where it makes a site's atoms differ, the largest is given. An NQR line leaves out the hyperfine field of that order, which would split it.", "The remaining notes are on the crystal's structure and ground state.", "The gap in r²SCAN is typically 20 to 30% too narrow, by our tests.", "With spin–orbit coupling a gap in r²SCAN is usually too narrow, so it needn't be nearer the real one than the gap without.", "r²SCAN can choose the wrong magnetic order, or give one to a crystal that really has none."], "caution": "Some of these results are doubtful; see the notes after them.", "values": {"sites": {"Gd": {"Vzz_1e21_V_per_m2": -7.24, "asymmetry": 0.0, "isotope": "155Gd", "quadrupole_coupling_size_MHz": 222, "highest_NQR_line_MHz": 111}, "Bi": {"Vzz_1e21_V_per_m2": -24.0, "asymmetry": 0.0, "Vzz_axis": "along c", "isotope": "209Bi", "quadrupole_coupling_size_MHz": 245, "highest_NQR_line_MHz": 40.8}, "O": {"Vzz_1e21_V_per_m2": 6.8, "asymmetry": 0.93, "isotope": "17O", "quadrupole_coupling_size_MHz": 4.21, "highest_NQR_line_MHz": 1.13}, "Cl": {"Vzz_1e21_V_per_m2": 0.19, "asymmetry": 0.0, "isotope": "35Cl", "quadrupole_coupling_size_MHz": 0.375, "highest_NQR_line_MHz": 0.188}}}, "structure": {"cell": {"a": 3.885, "c": 9.02}, "sites": [["Gd", "1a", 0, 0, 0], ["Bi", "2h", 0.5, 0.5, 0.2787], ["O", "4i", 0, 0.5, 0.157], ["Cl", "1b", 0, 0, 0.5]], "relaxed_in": "r²SCAN", "starting_structure": "a measured one from the Crystallography Open Database"}, "ground_state": {"method": "r²SCAN", "program": "dft", "energy_above_hull_meV_per_atom": 0, "magnetic_order": "antiferromagnetic"}, "notes_on_the_results": {"notes": ["By Löwdin's projections, Bi's p orbital along the axis of Vzz holds 0.67 electrons, and the two across it 0.53 each on average. These counts move charge from anions to cations, so they compare only between sites with like neighbours, and to about 0.03 electron. In our tests an imbalance of under 0.2 electron followed the gradient poorly.", "Where the asymmetry is near 1, Vzz's sign and axis say little."]}, "run_times": {"this_property": ["r²SCAN single point with electric field gradients (16 atoms, 147 k-points, spin-polarised, 800 eV cutoff): 71 s on 4 vCPUs (AMD EPYC).", "r²SCAN single point (16 atoms, 147 k-points, spin-polarised): 51 s on 4 vCPUs (AMD EPYC).", "Together these used 8.1 vCPU-minutes."]}}